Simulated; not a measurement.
{"formula": "LiBa4Ga5Se12", "space_group": "P-42_1c", "property": "relaxed structure and ground state", "method": {"name": "BEEF-vdW", "program": "VASP 6.6.1", "in_general": "The crystal is relaxed with density functional theory in VASP, a plane-wave PAW code, using BEEF-vdW, a nonlocal van der Waals functional that was trained on molecules, solids and surfaces, with spin. DFT starts from a learned potential's guess (PET-MAD or PET-OMat) where that lies near the starting structure, and from the starting structure too where the guess goes far. A few collinear magnetic orders are tried wherever a moment survives, and the relaxation keeps the starting symmetry unless such an order lowers it. All this is at 0 K, for perfectly ordered crystals, without zero-point energy, spin–orbit coupling or a Hubbard U. VASP gives the energies, forces and stresses, and our own optimiser moves the atoms and the cell, with the stress corrected for the finite cutoff."}, "values": {"volume_Å3_per_atom": 29.26, "density_g_per_cm3": 4.78, "formation_energy_eV_per_atom": -1.261, "band_gap_eV": 1.72, "least_direct_gap_eV": 1.72, "magnetic_order": "none"}, "structure": {"cell": {"a": 13.936, "c": 6.629}, "sites": [["Li", "2a", 0, 0, 0], ["Ba", "8e", 0.0199, 0.3075, 0.0549], ["Ga", "2b", 0, 0, 0.5], ["Ga", "8e", 0.1429, 0.7563, 0.5534], ["Se", "8e", 0.0147, 0.6416, 0.5541], ["Se", "8e", 0.0963, 0.9047, 0.7364], ["Se", "8e", 0.1956, 0.7931, 0.2071]], "relaxed_in": "BEEF-vdW", "starting_structure": "a measured one from the Crystallography Open Database", "before_relaxation": {"space_group": "P-42_1c", "cell": {"a": 13.591, "c": 6.515}, "sites": [["Li", "2a", 0, 0, 0], ["Ba", "8e", 0.0224, 0.2997, 0.0478], ["Ga", "2b", 0, 0, 0.5], ["Ga", "8e", 0.1416, 0.7566, 0.553], ["Se", "8e", 0.0123, 0.6405, 0.5455], ["Se", "8e", 0.0896, 0.9, 0.7392], ["Se", "8e", 0.196, 0.7919, 0.2097]]}}, "measured": ["Measured at 93 K: a = 13.591 Å and c = 6.515 Å (Yin et al., Dalton Transactions, 2012; COD 7018053). The relaxed volume is 7.0% larger. In the measured cell, the relaxed fractional coordinates put every atom within 0.13 Å of its measured place."], "notes_on_the_results": {"notes": ["Relaxed LiBa₄Ga₅Se₁₂: space group P-42_1c, 44 atoms in the primitive cell, 29.26 Å³ per atom, 4.78 g/cm³", "Neighbours: Li has 4 Se at 2.57 Å [LiSe₄ tetrahedron, angles 94 to 117°]. Ba has 8 Se (7 at 3.35 to 3.50 and 1 at 3.98 Å) and 1 Ga at 3.91 Å [1 more Se at 4.27 Å]. Ga1 and Ga2 have 4 Se at 2.40 to 2.48 Å [GaSe₄ tetrahedron, angles 101 to 114°]. Se1 has 1 Ga at 2.40 Å and 4 Ba (2 at 3.35, 1 at 3.42 and 1 at 3.43 Å). Se2 has 2 Ga at 2.45 and 2.48 Å, 1 Li at 2.57 Å and 2 Ba at 3.42 and 3.98 Å. Se3 has 2 Ga at 2.46 and 2.48 Å (108° apart) and 2 Ba at 3.46 and 3.50 Å. The shortest Li–Ga distance is 3.31 Å and Ga–Ga 3.95 Å.", "Formation energy: −1.261 eV per atom, from bcc Li (space group Im-3m), bcc Ba (space group Im-3m), α-Ga (space group Cmce) and trigonal Se (space group P3_121).", "Magnetism: no moments survive from a start with parallel spins.", "Band gap (BEEF-vdW): 1.72 eV, direct, at Γ."]}, "run_times": {"this_calculation": ["The learned potential PET-MAD, first guess at the structure, which DFT may not use (44 atoms): 14 s on 4 vCPUs (Intel Xeon).", "VASP, BEEF-vdW single point, 2 runs (44 atoms): 3.8 min (4 k-points, spin-polarised, light settings) and 11 min (24 k-points) on 32 vCPUs.", "The learned potential PET-OMat, finite-difference Hessian to precondition DFT's relaxation (44 atoms): 11 s on 4 vCPUs (AMD EPYC).", "VASP, BEEF-vdW relaxation (44 atoms, 4 k-points, 3 steps): 10 min on 32 vCPUs (AMD EPYC).", "VASP, BEEF-vdW single point with band energies (44 atoms, 8 k-points, bands at 60 k-points): 29 min on 32 vCPUs (Intel Xeon).", "Together these used 29 vCPU-hours."]}}